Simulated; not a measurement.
{"material": "amorphous Nb₀.₇Pr₀.₃O₁.₆N₀.₄ on GaN", "family": "amorphous insulators on GaN and silicon carbide", "design": {"channel": "GaN", "host": "Nb", "guest": "Pr", "share": 0.3, "nitrogen": 0.2}, "what": "one cell of amorphous Nb₀.₇Pr₀.₃O₁.₆N₀.₄", "formula": "Nb23Pr10N13O53", "method": "Quenched from the melt with the learned potential PET-MAD, which also gave the vibrations, and relaxed with its cell in r²SCAN (our DFT code). The gap with vibrations is from one snapshot, so its difference from the gap at rest is noisy. A gap is at Γ. It passes over one filled level for every 20 anions, and up to as many empty ones that are spread over fewer than ten atoms. The optical permittivity is from r²SCAN in VASP.", "check_against_measurements": {"summary": "Barriers for holes were compared with 18 photoemission values from three groups, mostly of simple oxides on GaN. A change of insulator within one group's values was 0.63 eV off, against 1.03 eV for predicting no change, but among the metal oxides alone it was hardly better than predicting no change. Barriers for electrons failed the same check (1.6 eV off, no better than no change), and oxynitrides, the interface's own dipole and the other properties are unchecked.", "properties": {"barrier for holes": {"bar": "missed, with an error in a change of 0.63 eV, where 0.5 was allowed and predicting no change gives 1.03", "least_change_taken_as_resolved": "0.65 eV"}}, "failed": {"barrier for electrons": "an error in a change of 1.63 eV, against a bar of 0.50 and 1.60 for predicting no change"}}, "known_limit": "Against 12 measured cases on GaN and SiC, ten of this method's conduction edges were within about 0.8 eV, as often high as low. MgO's was about 3 eV too low, and that of an oxide of Al and Ti 1.5 eV too high. So a change in the barrier for electrons between insulators was no better than predicting none. Where our DFT code holds a lanthanide's 4f shell in the core, it uses pslibrary's PAW files with an added f projector. That projector was set by agreement with VASP, so a repeat in VASP isn't wholly independent.", "caveats": ["The learned potential treated Pr as La. DFT has Pr with its 4f shell in the core, so the edges leave out any 4f levels.", "By our own rule, a cell is partly crystallised if its cations' strongest Bragg peak is over half a perfect crystal's. Glassy ones have 0.15 to 0.4 of it, and some lie between.", "The hybrid's gaps of these glasses can miss those of real films by about 2 eV either way. Silica's is 9.9 eV against a measured 8.9 (Afanas'ev and Stesmans, 2000), and MgO's barriers on GaN are 2.3 eV for holes and 0.1 for electrons, against a measured 1.2 and 2.8 (Supardan and colleagues, 2019)."], "quench_ps": 14.1, "partly_crystallised": false, "gap_ev": {"r2scan": 2.935, "hse06": 3.763, "dielectric_dependent_pbe0": 4.11, "dielectric_dependent_pbe0_with_vibrations": 3.904}, "cations": {"Nb": {"anions_around": 5.348, "median_bond_angstrom": 1.967}, "Pr": {"anions_around": 7.4, "median_bond_angstrom": 2.501}}, "largest_force_left_ev_angstrom": 0.011, "structure_from_learned_potential": {"lattice_angstrom": [[11.462, 0.0, 0.0], [0.0, 11.462, 0.0], [0.0, 0.0, 11.462]], "sites_fractional": [["O", 0.637, 0.3971, 0.016], ["O", 0.5697, 0.9761, 0.3901], ["O", 0.5789, 0.9489, 0.6705], ["Nb", 0.84, 0.1315, 0.4886], ["Nb", 0.5961, 0.5877, 0.9536], ["O", 0.4252, 0.983, 0.1119], ["Pr", 0.0084, 0.4132, 0.5587], ["Nb", 0.7775, 0.2621, 0.2577], ["O", 0.7345, 0.0248, 0.0093], ["O", 0.9865, 0.0005, 0.0757], ["Pr", 0.618, 0.9961, 0.1821], ["N", 0.0252, 0.7053, 0.8398], ["O", 0.7446, 0.7894, 0.4269], ["Nb", 0.2972, 0.2848, 0.7437], ["O", 0.918, 0.7534, 0.0594], ["O", 0.6394, 0.3875, 0.268], ["O", 0.989, 0.8218, 0.3529], ["Pr", 0.3565, 0.9102, 0.415], ["O", 0.7709, 0.5892, 0.986], ["O", 0.9935, 0.5202, 0.0349], ["Nb", 0.3054, 0.85, 0.092], ["Nb", 0.2658, 0.267, 0.4511], ["O", 0.5113, 0.791, 0.5252], ["N", 0.3162, 0.1268, 0.7968], ["O", 0.3606, 0.9575, 0.6166], ["N", 0.2378, 0.3465, 0.8891], ["N", 0.2114, 0.5922, 0.9386], ["O", 0.7138, 0.2455, 0.4271], ["Nb", 0.4457, 0.0767, 0.6826], ["O", 0.196, 0.3962, 0.1064], ["Pr", 0.4455, 0.7809, 0.7266], ["O", 0.2285, 0.8958, 0.2364], ["Nb", 0.764, 0.5504, 0.6819], ["O", 0.3766, 0.1948, 0.5846], ["Nb", 0.0607, 0.6649, 0.002], ["Nb", 0.612, 0.3282, 0.7295], ["Pr", 0.8482, 0.3922, 0.9386], ["O", 0.5174, 0.0573, 0.8532], ["O", 0.353, 0.5991, 0.7247], ["Nb", 0.1376, 0.2487, 0.0239], ["O", 0.0121, 0.2533, 0.9301], ["N", 0.8776, 0.911, 0.8568], ["Pr", 0.1481, 0.944, 0.8541], ["Nb", 0.914, 0.7875, 0.7442], ["Nb", 0.6448, 0.8918, 0.5075], ["Nb", 0.881, 0.6778, 0.4116], ["O", 0.7426, 0.8407, 0.1451], ["O", 0.0304, 0.9283, 0.6849], ["O", 0.1236, 0.3334, 0.4012], ["O", 0.1217, 0.6514, 0.185], ["O", 0.6521, 0.4944, 0.8101], ["N", 0.7677, 0.7098, 0.7232], ["N", 0.9983, 0.0586, 0.457], ["N", 0.6662, 0.4095, 0.5989], ["O", 0.4473, 0.3509, 0.7522], ["O", 0.2637, 0.1224, 0.3754], ["Nb", 0.0225, 0.91, 0.5203], ["Nb", 0.8614, 0.9201, 0.0223], ["O", 0.7279, 0.2608, 0.8255], ["O", 0.338, 0.9062, 0.9282], ["Pr", 0.7243, 0.0539, 0.7848], ["O", 0.8656, 0.3796, 0.3608], ["N", 0.7776, 0.0004, 0.5663], ["N", 0.8388, 0.6085, 0.2634], ["O", 0.8433, 0.1157, 0.2935], ["O", 0.1695, 0.8605, 0.4731], ["O", 0.2949, 0.6974, 0.3732], ["O", 0.6078, 0.6315, 0.1233], ["O", 0.1539, 0.8179, 0.0211], ["O", 0.4482, 0.5184, 0.9372], ["O", 0.5675, 0.7268, 0.8894], ["O", 0.2178, 0.1024, 0.0072], ["O", 0.3822, 0.723, 0.1358], ["O", 0.8603, 0.3324, 0.1373], ["O", 0.2332, 0.7919, 0.7413], ["O", 0.0723, 0.2281, 0.1711], ["O", 0.8912, 0.4766, 0.7426], ["Nb", 0.396, 0.0849, 0.9651], ["Nb", 0.2013, 0.6324, 0.7623], ["O", 0.1168, 0.5521, 0.6553], ["N", 0.0438, 0.6004, 0.4043], ["O", 0.1932, 0.3116, 0.6173], ["N", 0.4478, 0.2186, 0.0377], ["Nb", 0.7721, 0.6757, 0.1314], ["O", 0.6425, 0.1929, 0.1751], ["Nb", 0.7061, 0.4373, 0.4358], ["Nb", 0.1343, 0.7189, 0.3344], ["Pr", 0.0244, 0.4481, 0.2353], ["Nb", 0.2998, 0.4644, 0.9921], ["N", 0.8211, 0.5519, 0.5137], ["O", 0.4188, 0.4386, 0.1437], ["O", 0.5907, 0.1773, 0.6631], ["O", 0.9334, 0.7677, 0.5693], ["Nb", 0.5456, 0.3314, 0.1237], ["O", 0.5969, 0.5524, 0.4149], ["O", 0.366, 0.3732, 0.3909], ["Pr", 0.0737, 0.0506, 0.2617], ["Pr", 0.4356, 0.5643, 0.3044], ["O", 0.8915, 0.2343, 0.5981]]}, "structure_after_r2scan": {"lattice_angstrom": [[11.641, 0.001, -0.186], [0.001, 11.16, -0.002], [-0.186, -0.002, 11.522]], "sites_fractional": [["O", 0.6326, 0.3793, 0.0075], ["O", 0.5751, 0.9892, 0.3812], ["O", 0.5767, 0.9481, 0.6576], ["Nb", 0.8541, 0.1355, 0.4954], ["Nb", 0.5942, 0.5883, 0.9439], ["O", 0.4343, 0.8653, 0.2134], ["Pr", 0.0117, 0.4295, 0.5587], ["Nb", 0.7894, 0.2586, 0.2599], ["O", 0.7203, 0.0225, 0.9941], ["O", 0.9787, 0.0094, 0.0795], ["Pr", 0.5929, 0.9848, 0.1616], ["N", 0.0267, 0.7264, 0.8416], ["O", 0.7466, 0.7971, 0.4222], ["Nb", 0.2992, 0.2957, 0.7484], ["O", 0.9088, 0.7576, 0.0467], ["O", 0.6466, 0.3816, 0.2588], ["O", 0.9897, 0.8265, 0.357], ["Pr", 0.3609, 0.9088, 0.4002], ["O", 0.7665, 0.5836, 0.9846], ["O", 0.9882, 0.5204, 0.029], ["Nb", 0.3024, 0.8107, 0.1243], ["Nb", 0.2573, 0.2695, 0.4536], ["O", 0.5133, 0.7917, 0.5072], ["N", 0.3092, 0.1283, 0.7894], ["O", 0.361, 0.9556, 0.6041], ["N", 0.2627, 0.3446, 0.9064], ["N", 0.1967, 0.5897, 0.9278], ["O", 0.7261, 0.2459, 0.4267], ["Nb", 0.4381, 0.0781, 0.6756], ["O", 0.1964, 0.4154, 0.1115], ["Pr", 0.4482, 0.7773, 0.7023], ["O", 0.2093, 0.883, 0.2419], ["Nb", 0.7685, 0.5537, 0.6803], ["O", 0.3652, 0.2031, 0.5839], ["Nb", 0.0575, 0.6661, 0.0005], ["Nb", 0.6109, 0.3317, 0.7212], ["Pr", 0.8423, 0.389, 0.9377], ["O", 0.5022, 0.0403, 0.8399], ["O", 0.3404, 0.6015, 0.713], ["Nb", 0.143, 0.2629, 0.0247], ["O", 0.0171, 0.27, 0.9315], ["N", 0.8827, 0.9296, 0.8536], ["Pr", 0.13, 0.9493, 0.871], ["Nb", 0.9141, 0.8004, 0.741], ["Nb", 0.6447, 0.9013, 0.4985], ["Nb", 0.8789, 0.6867, 0.4088], ["O", 0.7441, 0.8498, 0.1419], ["O", 0.0415, 0.9308, 0.6893], ["O", 0.1153, 0.3343, 0.4039], ["O", 0.1046, 0.6579, 0.1839], ["O", 0.654, 0.4963, 0.8038], ["N", 0.77, 0.7173, 0.7216], ["N", 0.0128, 0.06, 0.4697], ["N", 0.6668, 0.414, 0.5932], ["O", 0.4504, 0.3554, 0.7522], ["O", 0.2583, 0.1217, 0.3743], ["Nb", 0.0394, 0.9079, 0.5257], ["Nb", 0.8551, 0.9299, 0.0175], ["O", 0.7276, 0.2581, 0.8145], ["O", 0.3656, 0.9192, 0.0018], ["Pr", 0.7116, 0.0491, 0.7812], ["O", 0.8694, 0.3867, 0.3596], ["N", 0.7776, 0.0085, 0.5689], ["N", 0.8357, 0.6155, 0.2606], ["O", 0.8708, 0.1211, 0.3056], ["O", 0.1796, 0.8471, 0.4753], ["O", 0.2931, 0.6882, 0.3576], ["O", 0.6056, 0.6429, 0.1088], ["O", 0.1628, 0.8164, 0.0226], ["O", 0.4487, 0.5183, 0.9378], ["O", 0.5628, 0.7278, 0.872], ["O", 0.2159, 0.1104, 0.9991], ["O", 0.3412, 0.649, 0.1175], ["O", 0.8625, 0.3311, 0.1368], ["O", 0.2529, 0.8142, 0.772], ["O", 0.0833, 0.2355, 0.1712], ["O", 0.8925, 0.4781, 0.7461], ["Nb", 0.3852, 0.0802, 0.9524], ["Nb", 0.2003, 0.6511, 0.7645], ["O", 0.1031, 0.5877, 0.6548], ["N", 0.0405, 0.5983, 0.406], ["O", 0.1934, 0.3312, 0.6238], ["N", 0.4688, 0.1635, 0.0638], ["Nb", 0.7697, 0.6807, 0.1251], ["O", 0.6613, 0.1753, 0.1844], ["Nb", 0.7123, 0.4391, 0.4326], ["Nb", 0.1307, 0.7175, 0.3384], ["Pr", 0.0207, 0.4507, 0.2332], ["Nb", 0.3027, 0.4835, 0.0048], ["N", 0.8227, 0.5583, 0.5146], ["O", 0.4277, 0.4112, 0.1419], ["O", 0.5792, 0.1786, 0.6558], ["O", 0.9318, 0.7784, 0.5683], ["Nb", 0.5571, 0.3121, 0.1242], ["O", 0.601, 0.5503, 0.4018], ["O", 0.3541, 0.3772, 0.3916], ["Pr", 0.0727, 0.056, 0.2675], ["Pr", 0.4306, 0.549, 0.2992], ["O", 0.9061, 0.245, 0.6001]]}, "run_times": ["r²SCAN and HSE06 on the channel's crystal in our DFT code (4 atoms): 11 s on 16 vCPUs (Intel Xeon).", "melt, quench and vibrations of the glass with PET-MAD, 6 runs (99 atoms): 1,165 to 1,308 s each on 4 vCPUs (Intel Xeon).", "r²SCAN relaxation of the glass in our DFT code, 6 runs (99 atoms): 450 to 1,407 s each on 16 vCPUs (Intel Xeon).", "levels of the glass in our DFT code, once with HSE06 and twice with dielectric-dependent PBE0, 6 runs (99 atoms): 396 to 777 s each on 16 vCPUs (Intel Xeon).", "melt and quench of the insulator on the channel with PET-MAD, 10 runs (284 atoms): 642 to 2,291 s each on 16 vCPUs (AMD EPYC, Intel Xeon).", "r²SCAN relaxation of the stack in our DFT code, 10 runs (374 atoms): 693 to 1,370 s each on 16 vCPUs (Intel Xeon)."]}